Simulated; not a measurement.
{"formula": "La2Rh4PtSn3", "space_group": "P-4m2", "property": "plasma frequency and Fermi velocity", "method": {"name": "r²SCAN", "program": "The DFT code and BoltzTraP2 26.3.1", "known_error": "In our tests on 28 metals, its plasma frequencies missed the measured ones by 13% in the median and were mostly too high, most of all in the magnets Fe and FeSn, at 1.7 and 2.6 times the measured."}, "notes": ["BoltzTraP2 interpolated the bands from 252 irreducible k-points. The sums over the Fermi surface are at 300 K, without spin–orbit coupling. The plasma frequency is Drude's, unscreened. All electrons are taken to have one mean free path λ, which isn't calculated. Correlations that make electrons heavier are left out."], "values": {"plasma_frequency_eV": 3.16, "rms_fermi_velocity_1e5_m_per_s": 3.71, "resistivity_times_mean_free_path_1e-16_ohm_m2": 19.4, "lowest_plasma_frequency_eV": 1.96, "highest_plasma_frequency_eV": 3.62, "resistivity_times_mean_free_path_along_best_axis_1e-16_ohm_m2": 15.5, "resistivity_times_mean_free_path_along_worst_axis_1e-16_ohm_m2": 38.6}, "structure": {"cell": {"a": 4.341, "c": 11.225}, "sites": [["La", "2g", 0, 0.5, 0.2644], ["Rh", "1a", 0, 0, 0], ["Rh", "1b", 0.5, 0.5, 0], ["Rh", "2g", 0, 0.5, 0.6424], ["Pt", "1c", 0.5, 0.5, 0.5], ["Sn", "1d", 0, 0, 0.5], ["Sn", "2g", 0, 0.5, 0.8732]], "relaxed_in": "r²SCAN", "starting_structure": "a calculated one from the Alexandria database"}, "ground_state": {"method": "r²SCAN", "program": "dft", "energy_above_hull_meV_per_atom": 98, "magnetic_order": "none"}, "notes_on_the_results": {"notes": ["The plasma frequency is 3.62 eV in the ab plane and 1.96 along c, with a root mean square of 3.16. On their own k-mesh, these sums have 0.59 states per eV and atom at the Fermi level.", "The resistivity times λ is 15.5 × 10⁻¹⁶ Ω m² in the ab plane and 38.6 along c, with a harmonic mean of 19.4."]}, "run_times": {"this_property": ["r²SCAN single point with band energies (10 atoms, 200 k-points, bands at 50 k-points): 39 s on 4 vCPUs (Intel Xeon).", "r²SCAN single point with band energies, 4 runs (10 atoms, 200 k-points): from 8 s (bands at 105 k-points) to 26 s (bands at 320 k-points) on 16 vCPUs (AMD EPYC), summing to 75 s.", "BoltzTraP2, band interpolation and Boltzmann transport, 3 runs (10 atoms, 9 bands): from 3 s (50 irreducible k-points) to 3 s (252 irreducible k-points) on 4 vCPUs (AMD EPYC), summing to 9 s.", "Together these used 23 vCPU-minutes."]}}